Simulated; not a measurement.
{"formula": "Sr2Ta2O7", "space_group": "Cmc2_1", "property": "lattice thermal conductivity", "of": {"temperature_K": 300}, "method": {"name": "harmonic phonons by finite displacements in r²SCAN", "program": "Our DFT code for the forces and phonopy 4.13 for the interpolation, with our own scripts for the force constants and sums", "known_error": "In our tests of r²SCAN, 11 of 136 crystals with a measured structure had an imaginary mode, and in 7 crystals whose lowest mode was at 20i to 73i cm⁻¹, VASP's lay within 9 cm⁻¹ of it."}, "notes": ["Wavevectors q are in the reciprocal axes of the conventional cell.", "The values leave out spin–orbit coupling.", "The remaining notes are on the crystal's structure and ground state.", "In a wide-gap oxide of Ti, V, Nb, Ta, Mo or W, the gap in r²SCAN is typically 0 to 15% below the measured edge of absorption, by our tests."], "caution": "Some of these results are doubtful; see the notes after them.", "structure": {"cell": {"a": 3.959, "b": 27.291, "c": 5.7}, "sites": [["Sr", "4a", 0, 0.0533, 0], ["Sr", "4a", 0, 0.2133, 0.4835], ["Ta", "4a", 0, 0.3402, 0.4918], ["Ta", "4a", 0, 0.4449, 0.9975], ["O", "4a", 0, 0.0471, 0.501], ["O", "4a", 0, 0.1494, 0.9979], ["O", "4a", 0, 0.292, 0.7231], ["O", "4a", 0, 0.2954, 0.2468], ["O", "4a", 0, 0.3985, 0.7515], ["O", "4a", 0, 0.403, 0.267], ["O", "4a", 0, 0.4978, 0.7411]], "relaxed_in": "r²SCAN", "starting_structure": "a calculated one from the Materials Project"}, "values": {"conductivity_W_per_m_K": null}, "ground_state": {"method": "r²SCAN", "program": "our DFT code", "energy_above_hull_meV_per_atom": 0, "magnetic_order": "none"}, "notes_on_the_results": {"notes": ["No conductivity was calculated, since the Boltzmann equation needs every phonon to be real.", "There are imaginary modes at 1 of the 6 wavevectors that were calculated. The lowest calculated mode is 67i cm⁻¹ at q = (1/2, 1/2, 0). It has 91% of its kinetic energy on O. O moves furthest. So the crystal would distort at 0 K, unless zero-point motion prevents it. Heat can make such a structure stable, which harmonic phonons can't show."]}, "run_times": {"this_property": ["Our DFT code, r²SCAN single point (22 atoms, 48 k-points): 26 s on 4 vCPUs (AMD EPYC).", "Our DFT code, r²SCAN single point, 176 runs: from 7 s (22 atoms, 48 k-points) to 70 s (44 atoms, 24 k-points) on 16 vCPUs, summing to 72 min.", "Our DFT code, r²SCAN DFPT permittivity and Born charges with their ground state (22 atoms, 40 k-points, 384-point k-mesh for the field's response in a reduced basis): 7.9 min on 16 vCPUs (AMD EPYC).", "phonopy, phonon spectrum and thermal properties from given force constants (22 atoms): 6 s on 4 vCPUs (AMD EPYC).", "phonopy, phonon density of states from given force constants (22 atoms): 3 s on 4 vCPUs (AMD EPYC).", "Together these used 21 vCPU-hours."]}}